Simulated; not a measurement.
{"formula": "Sr2Au3Zn4Bi", "space_group": "P-4m2", "property": "orbital make-up of the electronic states", "method": {"name": "r²SCAN, with Löwdin's projections of the states", "program": "our DFT code", "known_error": "In our tests on 61 crystals, our DFT code and VASP agreed within 0.05 eV on a centre and 1 point on a share nine times in ten, but another choice of orbitals often changes a share by 10 to 60% of itself, and typically moves a centre by 0.1 eV, or by 0.3 for an early metal's d and 0.7 for a metal's p."}, "notes": ["Our DFT code projects the states on free atoms' orbitals, made orthogonal by Löwdin's method, and our own script averages over energy, so counts and shares are approximate.", "A shell's centre is the mean energy of the middle 80% of its filled states, over all its element's atoms, and its marks are the means around their 10% and 90% points. Its count includes its share of the bonds, so a formally empty shell has one too.", "In our tests against measurement (in arXiv:1505.05245 and arXiv:2007.11150), r²SCAN put the d states of Zn and Cd 1.6 to 3.2 eV too high.", "Energies are from the Fermi level, and states are counted down to −12 eV, or −17 for Zn 3d, Bi 6s and Bi 6p. A shell may have gaps between its marks, so its centre is a mean and needn't be a level. Weight in a distant band can pull a mark far out, and the centre too.", "Densities of states are of both spins, and are converged to about 5%, except beside narrow peaks and in dips. Those at the Fermi level are averaged over about 0.1 eV, so beside a steep edge they take in its tail.", "The empty d shell of Sr is projected on for the shares, and not for the counts.", "The d shell of Sr is wide enough to take in part of the neighbours' states, so its weight at the Fermi level can be too high.", "These states are calculated without spin–orbit coupling, which would split Au 5d and Bi 6p."], "caution": "Some of these results are doubtful; see the notes after them.", "values": {"filled_shells": {"Au 5d": {"electrons_per_atom": 9.8, "centre_eV": -4.82, "lower_mark_eV": -6.3, "upper_mark_eV": -3.9}, "Zn 3d": {"electrons_per_atom": 10.0, "centre_eV": -7.6, "lower_mark_eV": -7.8, "upper_mark_eV": -7.0}, "Bi 6s": {"electrons_per_atom": 1.9, "centre_eV": -11.39, "lower_mark_eV": -12.2, "upper_mark_eV": -5.0}, "Bi 6p": {"electrons_per_atom": 4.3, "centre_eV": -3.23, "lower_mark_eV": -6.6, "upper_mark_eV": -0.8}}, "states_at_the_fermi_level_per_eV_per_atom": 0.39, "mean_states_per_eV_per_atom_in_ranges_from_the_fermi_level": {"−1.5 to 0 eV": 0.33, "−0.3 to 0 eV": 0.33, "0 to 0.3 eV": 0.47, "0 to 1.5 eV": 0.4}, "shares_at_the_fermi_level_percent": {"Sr 4d": 31, "Bi 6p": 7, "Au 5d": 4, "Bi 6s": 1, "Zn 3d": 1, "the rest": 56}, "states_at_the_fermi_level_per_eV_per_atom_of_its_element": {"Sr 4d": 0.61, "Au 5d": 0.048, "Zn 3d": 0.005, "Bi 6s": 0.029, "Bi 6p": 0.28}}, "structure": {"cell": {"a": 4.625, "c": 10.511}, "sites": [["Sr", "2g", 0, 0.5, 0.2605], ["Au", "1a", 0, 0, 0], ["Au", "2g", 0, 0.5, 0.612], ["Zn", "1c", 0.5, 0.5, 0.5], ["Zn", "1d", 0, 0, 0.5], ["Zn", "2g", 0, 0.5, 0.852], ["Bi", "1b", 0.5, 0.5, 0]], "relaxed_in": "r²SCAN", "starting_structure": "a calculated one from the Alexandria database"}, "ground_state": {"method": "r²SCAN", "program": "our DFT code", "energy_above_hull_meV_per_atom": 82, "magnetic_order": "none"}, "notes_on_the_results": {"notes": ["Within 1.5 eV of the Fermi level the density of states, per eV and atom and averaged over about 0.1 eV, is highest (0.50) at +0.55 eV. Within 1.5 eV of the Fermi level it is lowest (0.26) at −1.40 eV.", "The rest of the states lies in shells that aren't named, such as most elements' outer s, or in no orbital, as between the atoms. At the Fermi level it is so large that the named shells are a poor description. Most metals' empty p shells aren't projected on, so their neighbours' counts and shares take in part of that weight."]}, "run_times": {"this_property": ["Our DFT code, r²SCAN single point with density of states, 2 runs (10 atoms, 256 k-points, 1,372-point k-mesh for the density of states): 33 to 35 s each on 16 vCPUs (AMD EPYC).", "Of these, the runs added for the analysis of the shells (methods run: r²SCAN) used 9.3 vCPU-minutes.", "Of these, the runs added for the analysis of the Fermi level (methods run: r²SCAN) used 8.8 vCPU-minutes.", "A calculation may also rest on runs that weren't added for it."]}}